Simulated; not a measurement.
{"formula": "CaPtAs", "space_group": "I4_1md", "property": "surface energy and work function", "of": {"face": "(1 0 1)", "terminations": ["half a plane of Ca, with Ca at 0.35 Å and As at 0.58 Å beneath it as cut", "half a plane of Ca, with Ca at 0.34 Å, Ca at 0.70 Å and Pt at 0.92 Å beneath it as cut"]}, "method": {"name": "r²SCAN on a slab", "program": "dft", "known_error": "In our r²SCAN tests, work functions were 0.2 eV too low on average and up to 0.7 (37 faces of 16 crystals), and five elements' mean surface energies within 21% of measurement; compounds' are untested."}, "notes": ["The surface stress is rough: in our test on one face of a metal, it went from 0.8 to 1.9 N/m with the mesh and the thickness.", "The cut leaves half of one plane on each side, and a face that ends in a whole plane can have very different values.", "The slab's two sides differ, so its energy and stress are their means, and any pair of numbers is in the order of the terminations.", "The slab is bare and stoichiometric. A learned potential (PET-OMat) chose its cut and starting positions, from which r²SCAN relaxed it, with its middle held. A reconstruction may have been missed, and no other thickness was tried.", "The values leave out spin–orbit coupling."], "values": {"mean_surface_energy_J_per_m2": 1.07, "work_function_eV": [3.54, 2.83], "mean_tensile_surface_stress_averaged_over_directions_N_per_m": 0.5, "outer_atoms_move_out_from_slab_middle_A": [{"Ca": -0.44}, {"Ca": -0.38}]}, "structure": {"cell": {"a": 4.193, "c": 43.923}, "sites": [["Ca", "4a", 0, 0, 0], ["Ca", "4a", 0, 0, 0.1663], ["Ca", "4a", 0, 0, 0.3328], ["Pt", "4a", 0, 0, 0.5276], ["Pt", "4a", 0, 0, 0.6936], ["Pt", "4a", 0, 0, 0.8613], ["As", "4a", 0, 0, 0.4721], ["As", "4a", 0, 0, 0.6385], ["As", "4a", 0, 0, 0.8057]], "relaxed_in": "r²SCAN", "starting_structure": "a calculated one from the Materials Project", "slab": {"atoms": 108, "thickness_A": 12.5, "surface_cell": {"a": 8.39, "b": 22.16, "gamma": 95.4}}}, "ground_state": {"method": "r²SCAN", "program": "dft", "energy_above_hull_meV_per_atom": 7, "magnetic_order": "none"}, "notes_on_the_results": {"notes": ["Relaxing forms new As–As bonds of 2.67 Å.", "The cut breaks 16.2 Ca–As (3.19 to 3.22 Å), 11.9 Ca–Pt (3.20 to 3.24 Å) and 3.2 Pt–As (2.41 to 2.44 Å) bonds per nm², for the two new faces together.", "Another cut of this face gives 1.1 J/m², as the mean of its two sides.", "The remaining notes are on the crystal's structure and ground state.", "The crystal lies 7 meV per atom above another structure of this formula, one from Alexandria in space group I4_1md too but with its atoms arranged differently."]}, "run_times": {"this_property": ["The learned potential PET-OMat, first guess at the structure, which DFT may not use (18 atoms): 17 s on 4 vCPUs (AMD EPYC).", "The learned potential PET-OMat, screening and relaxations of candidate slabs, 3 runs (at most 112 atoms): from 59 s (1 face) to 8.9 min (13 faces) on 16 vCPUs, summing to 14 min.", "r²SCAN relaxation in a fixed cell, 4 runs (cell with vacuum): from 2.5 min (36 atoms, 45 k-points, 5 steps) to 17 min (108 atoms, 10 k-points, 7 steps) on 16 vCPUs (Intel Xeon), summing to 30 min.", "r²SCAN single point, 8 runs: from 54 s (36 atoms, 91 k-points, cell with vacuum) to 16 min (108 atoms, 21 k-points, cell with vacuum) on 16 vCPUs, summing to 50 min.", "Together these used 25 vCPU-hours.", "These runs were for 4 cuts of its faces together."]}}